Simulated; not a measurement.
{"formula": "Mg4Te3Se", "space_group": "P-4m2", "property": "spin–orbit splittings at the band edges", "method": {"name": "r²SCAN with spin–orbit coupling", "program": "dft", "known_error": "In our tests on 11 semiconductors with no atom heavier than tellurium, r²SCAN's split-off energies were typically 5% under the measured ones (in Carrier and Wei, arXiv:cond-mat/0403409), while its gaps are usually too narrow, and its spin splittings have had only one test against measurement (Sakano et al., arXiv:1205.3005)."}, "notes": ["The bands, and so the gap, were made self-consistent with spin–orbit coupling, with no atom moved.", "The remaining notes are on the crystal's structure and ground state.", "The gap in r²SCAN+rVV10 is typically 20 to 30% too narrow, by our tests.", "With spin–orbit coupling a gap in r²SCAN+rVV10 is usually too narrow, so it needn't be nearer the real one than the gap without."], "values": {"r²SCAN_gap_without_the_coupling_eV": 2.82, "r²SCAN_gap_with_the_coupling_eV": 2.57, "valence_top_at": "Γ", "conduction_bottom_at": "Γ", "valence_spin_splitting_meV": 0, "valence_spin_splitting_coefficient_α_eV_Å": "under 0.05", "conduction_spin_splitting_meV": 0, "conduction_spin_splitting_coefficient_α_eV_Å": "under 0.05"}, "structure": {"cell": {"a": 4.474, "c": 12.545}, "sites": [["Mg", "2g", 0, 0.5, 0.1313], ["Mg", "2g", 0, 0.5, 0.6075], ["Te", "1a", 0, 0, 0], ["Te", "2f", 0.5, 0.5, 0.2622], ["Se", "1d", 0, 0, 0.5]], "relaxed_in": "r²SCAN+rVV10", "starting_structure": "a calculated one from the Materials Project"}, "ground_state": {"method": "r²SCAN+rVV10", "program": "dft", "energy_above_hull_meV_per_atom": 19, "magnetic_order": "none"}, "notes_on_the_results": {"notes": ["Without the coupling, the valence edge at Γ has three levels within 115 meV. With it, the second pair of levels there lies 94 meV lower than the first, and the third 585 meV lower. The closest fit to one threefold level has a split-off energy of 530 meV. That doesn't count as a value, since without the coupling another level lies 521 meV lower, and the coupling here may be strong enough to mingle the two.", "Without the coupling, the conduction edge isn't a threefold level that lies clear of the other bands, so it gets no split-off energy.", "Spins at the valence edge: the band's two branches lie within 1 meV of each other. Near Γ they have no splitting that is linear in k, or one with a coefficient under 0.05 eV Å.", "Spins at the conduction edge: the band's two branches lie within 1 meV of each other. Near Γ they have no splitting that is linear in k, or one with a coefficient under 0.05 eV Å."]}, "run_times": {"this_property": ["r²SCAN single point, 2 runs (8 atoms): 5 s (36 k-points) and 10 s (144 k-points) on 4 vCPUs (AMD EPYC).", "r²SCAN single point with band energies, 2 runs (8 atoms, 36 k-points): 10 s (bands at 3 k-points) and 25 s (bands at 42 k-points) on 4 vCPUs (Intel Xeon).", "r²SCAN+SOC single point with band energies (8 atoms, 36 k-points, with a search for the band edges): 3.9 min on 16 vCPUs (AMD EPYC).", "Together these used 65 vCPU-minutes."]}}